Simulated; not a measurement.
{"formula": "Ca2VO4", "space_group": "Pbam", "property": "phonon spectrum", "method": {"name": "harmonic phonons by finite displacements in r²SCAN+U", "program": "Our DFT code for the forces and phonopy 4.13 for the interpolation, with our own scripts for the force constants and sums", "known_error": "In our tests of r²SCAN, 11 of 136 crystals with a measured structure had an imaginary mode, and in 7 crystals whose lowest mode was at 20i to 73i cm⁻¹, VASP's lay within 9 cm⁻¹ of it."}, "notes": ["The force constants are from frozen waves at 9 distinct wavevectors, on a superlattice that is at least 12 Å across.", "The LO–TO splitting is from Born charges and ε∞ found by perturbation theory in our DFT code with PBEsol+U, on the crystal as relaxed in PBEsol+U, with a U of 2.4 eV on V, so the longitudinal modes and the highest frequency are less sure than the rest.", "The optical frequencies at Γ are without the shift of the longitudinal modes.", "The zone's boundary is listed only where a wave doubles the cell.", "The dispersion's lines are in the reciprocal axes of the conventional cell, and run from Γ up to the wave that doubles the primitive cell. A point with * is interpolated, which is least sure for the lowest branches, and can make a real mode imaginary. At ζ = 0 the longitudinal modes have their shift for that direction.", "A negative frequency is an imaginary one.", "Wavevectors q are in the reciprocal axes of the conventional cell.", "The remaining notes are on the crystal's structure and ground state.", "r²SCAN+U can choose the wrong magnetic order, or give one to a crystal that really has none.", "A U can give moments to a compound with one d electron that really has none, as it does the metal SrVO₃, and VO₂, whose ions really pair."], "caution": "Some of these results are doubtful; see the notes after them.", "values": {"has_imaginary_modes": true, "most_imaginary_frequency_cm-1": -108, "most_imaginary_at": "Γ", "highest_frequency_cm-1": 747, "optical_frequencies_at_gamma_cm-1": [-108, -90, 156, 158, 159, 166, 205, 205, 210, 235, 244, 246, 251, 274, 286, 312, 314, 329, 345, 347, 349, 378, 414, 421, 424, 424, 440, 442, 443, 456, 457, 470, 485, 495, 540, 570, 670, 699, 713], "highest_longitudinal_frequency_at_gamma_cm-1": 745, "frequencies_at_zone_boundary_cm-1": {"q = (1/2, 0, 0)": [-101, -101, 112, 112, 124, 124, 156, 156, 184, 184, 198, 198, 216, 216, 246, 246, 281, 281, 307, 307, 331, 331, 355, 355, 423, 423, 432, 432, 436, 436, 444, 444, 449, 449, 474, 474, 580, 580, 660, 660, 688, 688], "q = (1/2, 1/2, 0)": [-101, -101, 125, 125, 130, 130, 135, 135, 184, 184, 186, 186, 237, 237, 246, 246, 291, 291, 297, 297, 323, 323, 355, 355, 408, 408, 433, 433, 435, 435, 449, 449, 453, 453, 486, 486, 558, 558, 677, 677, 683, 683], "q = (0, 1/2, 0)": [-96, -96, 85, 85, 97, 97, 129, 129, 201, 201, 206, 206, 222, 222, 259, 259, 295, 295, 317, 317, 348, 348, 348, 348, 403, 403, 423, 423, 441, 441, 442, 442, 458, 458, 497, 497, 518, 518, 678, 678, 745, 745], "q = (0, 0, 1/2)": [-87, -67, 115, 169, 177, 190, 221, 224, 228, 232, 258, 277, 278, 288, 306, 310, 316, 318, 329, 334, 354, 365, 365, 377, 378, 380, 385, 388, 411, 426, 431, 443, 473, 481, 486, 515, 525, 538, 546, 578, 625, 643], "q = (0, 1/2, 1/2)": [-75, -75, 134, 134, 194, 194, 221, 221, 236, 236, 259, 259, 285, 285, 306, 306, 310, 310, 354, 354, 354, 354, 362, 362, 383, 383, 402, 402, 415, 415, 434, 434, 449, 449, 508, 508, 539, 539, 562, 562, 635, 635], "q = (1/2, 1/2, 1/2)": [-63, -63, 143, 143, 207, 207, 213, 213, 231, 231, 251, 251, 296, 296, 301, 301, 320, 320, 332, 332, 367, 367, 376, 376, 403, 403, 404, 404, 410, 410, 416, 416, 436, 436, 514, 514, 525, 525, 559, 559, 633, 633], "q = (1/2, 0, 1/2)": [-60, -60, 148, 148, 205, 205, 231, 231, 232, 232, 251, 251, 252, 252, 319, 319, 325, 325, 333, 333, 360, 360, 376, 376, 391, 391, 409, 409, 413, 413, 426, 426, 445, 445, 508, 508, 528, 528, 553, 553, 634, 634]}, "dispersion_cm-1": {"(ζ, 0, 0)": {"ζ = 0": [-108, -90, 0, 0, 0, 156, 158, 159, 166, 205, 205, 213, 235, 244, 246, 251, 274, 309, 312, 314, 329, 345, 347, 349, 397, 414, 421, 424, 440, 442, 443, 454, 457, 470, 485, 495, 540, 570, 605, 670, 699, 729], "ζ = 1/4*": [-106, -94, 62, 70, 111, 133, 154, 166, 177, 181, 202, 218, 226, 231, 240, 241, 270, 306, 308, 322, 325, 339, 348, 356, 404, 423, 427, 430, 438, 439, 443, 446, 453, 466, 472, 490, 544, 600, 612, 672, 694, 712], "ζ = 1/2": [-101, -101, 112, 112, 124, 124, 156, 156, 184, 184, 198, 198, 216, 216, 246, 246, 281, 281, 307, 307, 331, 331, 355, 355, 423, 423, 432, 432, 436, 436, 444, 444, 449, 449, 474, 474, 580, 580, 660, 660, 688, 688]}, "(0, ζ, 0)": {"ζ = 0": [-108, -90, 0, 0, 0, 156, 159, 159, 166, 205, 205, 210, 235, 244, 246, 274, 281, 286, 312, 329, 345, 347, 349, 351, 378, 421, 424, 424, 440, 442, 443, 444, 456, 470, 485, 495, 496, 540, 670, 699, 713, 745], "ζ = 1/4*": [-104, -91, 43, 47, 67, 122, 139, 172, 187, 191, 205, 206, 228, 244, 244, 270, 289, 290, 312, 326, 346, 347, 349, 350, 386, 422, 424, 424, 430, 442, 443, 447, 456, 464, 496, 496, 498, 534, 672, 686, 731, 747], "ζ = 1/2": [-96, -96, 85, 85, 97, 97, 129, 129, 201, 201, 206, 206, 222, 222, 259, 259, 295, 295, 317, 317, 348, 348, 348, 348, 403, 403, 423, 423, 441, 441, 442, 442, 458, 458, 497, 497, 518, 518, 678, 678, 745, 745]}, "(0, 0, ζ)": {"ζ = 0": [-90, 0, 0, 0, 156, 158, 159, 166, 167, 205, 205, 210, 235, 244, 246, 251, 286, 312, 314, 329, 345, 347, 349, 378, 414, 420, 421, 424, 424, 440, 442, 456, 457, 470, 485, 495, 540, 570, 587, 670, 699, 713], "ζ = 1/4*": [110, 118, 134, 156, 180, 181, 184, 202, 228, 236, 240, 245, 247, 272, 279, 288, 290, 295, 305, 320, 320, 342, 343, 371, 390, 398, 416, 418, 419, 427, 437, 453, 465, 475, 481, 496, 512, 552, 572, 651, 659, 671], "ζ = 1/2": [-87, -67, 115, 169, 177, 190, 221, 224, 228, 232, 258, 277, 278, 288, 306, 310, 316, 318, 329, 334, 354, 365, 365, 377, 378, 380, 385, 388, 411, 426, 431, 443, 473, 481, 486, 515, 525, 538, 546, 578, 625, 643]}}, "density_of_states": {"bin_width_cm-1": 40, "percent_of_modes": [0, 1, 3, 6, 7, 10, 7, 10, 9, 6, 13, 8, 5, 4, 2, 2, 4, 1, 0], "percent_imaginary": 1.3}, "mean_frequency_cm-1": null, "zero_point_energy_meV_per_atom": null, "vibrational_entropy_J_per_K_mol_atoms": null, "isochoric_heat_capacity_J_per_K_mol_atoms": null}, "structure": {"cell": {"a": 5.657, "b": 9.229, "c": 3.188}, "sites": [["Ca", "4g", 0.0807, 0.3203, 0], ["V", "2b", 0, 0, 0.5], ["O", "4g", 0.2173, 0.0499, 0], ["O", "4h", 0.1223, 0.8149, 0.5]], "relaxed_in": "r²SCAN+U (U = 1 eV on V)", "starting_structure": "a calculated one from the Open Quantum Materials Database"}, "ground_state": {"method": "r²SCAN+U", "program": "our DFT code", "energy_above_hull_meV_per_atom": 24, "magnetic_order": "ferromagnetic", "kind_of_order_is_decided_in_this_method": false}, "notes_on_the_results": {"notes": ["There are imaginary modes at 8 of the 9 wavevectors that were calculated. The lowest calculated mode is 108i cm⁻¹ at Γ. It has 72% of its kinetic energy on V and 19% on O, and moves the atoms mostly along c. V moves furthest. So the crystal would distort at 0 K, unless zero-point motion prevents it. Heat can make such a structure stable, which harmonic phonons can't show.", "The sums over the modes don't count as values, since they need every mode to be real. With every imaginary mode, which is 1.3% of all, taken as a real one of the same size, the sums over the zone give a mean frequency of 349 cm⁻¹, a zero-point energy of 64.8 meV per atom, and at 298 K an entropy of 18.1 and a heat capacity of 19.4 J/(K·mol of atoms).", "The forces are those of its calculated ferromagnetic order at 0 K.", "The remaining notes are on the crystal's structure and ground state.", "Another structure of this formula, one built by analogy with a form of Ca₂MnO₄, in space group I4_1/acd, lies 12 meV per atom below the crystal.", "The magnetic order is undecided, since the lowest states are too close to rank with confidence."]}, "run_times": {"this_property": ["Our DFT code, r²SCAN+U single point (14 atoms, 192 k-points, spin-polarised): 39 s on 4 vCPUs (AMD EPYC).", "Our DFT code, r²SCAN+U single point, 84 runs (spin-polarised): from 23 s (14 atoms, 192 k-points) to 2.9 min (56 atoms, 48 k-points) on 16 vCPUs (AMD EPYC), summing to 1.8 h.", "Our DFT code, PBEsol+U single point, 5 runs (14 atoms, spin-polarised): from 10 s (30 k-points, light settings) to 14 s (60 k-points) on 4 vCPUs (AMD EPYC), summing to 61 s.", "Our DFT code, PBEsol+U search for the lowest filling of the orbitals, 2 runs (14 atoms, 20 k-points, spin-polarised, light settings): 7 to 22 s each on 4 vCPUs (AMD EPYC).", "Our DFT code, PBEsol+U relaxation (14 atoms, 60 k-points, spin-polarised, 6 steps): 23 s on 4 vCPUs (AMD EPYC).", "Our DFT code, PBEsol+U single point with band energies, 3 runs (14 atoms, 240 k-points, spin-polarised): from 10 s (bands at 35 k-points) to 15 s (bands at 89 k-points) on 16 vCPUs (AMD EPYC), summing to 37 s.", "Our DFT code, PBEsol+U DFPT permittivity and Born charges with their ground state (14 atoms, 135 k-points, spin-polarised): 2.2 min on 16 vCPUs (AMD EPYC).", "phonopy, phonon spectrum and thermal properties from given force constants (14 atoms): 4 s on 4 vCPUs (AMD EPYC).", "phonopy, phonon density of states from given force constants (14 atoms): 3 s on 4 vCPUs (AMD EPYC).", "phonopy, phonon dispersion from given force constants (14 atoms): 2 s on 4 vCPUs (AMD EPYC).", "Together these used 30 vCPU-hours."]}}